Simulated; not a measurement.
{"formula": "RhV3S6", "space_group": "P-1", "property": "infrared spectrum", "method": {"name": "r²SCAN+U (U = 1 eV on V), from the harmonic vibrations at Γ and the Born charges, with those charges from Berry phases, and with the electronic permittivity in PBEsol+U (U = 2.4 eV on V)", "program": "dft", "known_error": "In our tests of r²SCAN on 200 measured infrared and Raman lines of 41 crystals, half of the frequencies were within 1.6% and nine in ten within 7%, soft ones worst, but no intensity was compared with a measurement; none of those tests was on a magnet or was in r²SCAN+U."}, "notes": ["By symmetry, the optical modes are 12Ag, seen in Raman spectra alone; and 15Au, seen in infrared spectra alone.", "Only a few kinds of bond are examined in naming a mode's motion, so it may also stretch others.", "The lines are at their harmonic, transverse frequencies. Stability away from Γ wasn't calculated. Intensities are areas, averaged over directions and for a mole of the formula as it's written. A relative one has the largest as 100, and is null where symmetry forbids the line. Only the main shares of the kinetic energy are given.", "HSE06, or a U, can also open a gap in a crystal that is really a metal, and an insulator's response then doesn't apply to it.", "The remaining notes are on the crystal's structure and ground state.", "r²SCAN can give a metal moments that are too large, or that the real one lacks, and can choose the wrong order."], "caution": "Some of these results are doubtful; see the notes after them.", "structure": {"cell": {"a": 5.844, "b": 5.91, "c": 6.522, "alpha": 90.22, "beta": 116.41, "gamma": 120.05}, "sites": [["Rh", "1a", 0, 0, 0], ["V", "1g", 0, 0.5, 0.5], ["V", "2i", 0.3513, 0.1745, 0.5157], ["S", "2i", 0.1584, 0.9132, 0.7462], ["S", "2i", 0.1577, 0.7457, 0.2449], ["S", "2i", 0.4986, 0.5899, 0.7507]], "relaxed_in": "r²SCAN", "starting_structure": "a calculated one from the Alexandria database"}, "values": {"infrared_active_lines": 15, "strongest_line_cm-1": 352, "its_intensity_km_per_mol": 677, "total_intensity_km_per_mol": 3277, "highest_polar_longitudinal_frequency_cm-1": 371, "lines": [{"frequency_cm-1": 120, "symmetry": "Au", "relative_intensity": 14, "raman_active": false, "kinetic_energy": "V 62%, S 35%"}, {"frequency_cm-1": 147, "symmetry": "Ag", "relative_intensity": null, "raman_active": true, "kinetic_energy": "V 57%, S 43%"}, {"frequency_cm-1": 148, "symmetry": "Au", "relative_intensity": 4, "raman_active": false, "kinetic_energy": "V 45%, Rh 29%, S 26%"}, {"frequency_cm-1": 150, "symmetry": "Au", "relative_intensity": 2, "raman_active": false, "kinetic_energy": "V 48%, S 35%, Rh 17%"}, {"frequency_cm-1": 165, "symmetry": "Ag", "relative_intensity": null, "raman_active": true, "kinetic_energy": "V 62%, S 38%"}, {"frequency_cm-1": 166, "symmetry": "Au", "relative_intensity": 6, "raman_active": false, "kinetic_energy": "V 55%, Rh 31%"}, {"frequency_cm-1": 173, "symmetry": "Ag", "relative_intensity": null, "raman_active": true, "kinetic_energy": "V 75%, S 25%"}, {"frequency_cm-1": 186, "symmetry": "Au", "relative_intensity": 38, "raman_active": false, "kinetic_energy": "Rh 56%, V 37%"}, {"frequency_cm-1": 189, "symmetry": "Au", "relative_intensity": 22, "raman_active": false, "kinetic_energy": "Rh 56%, V 36%"}, {"frequency_cm-1": 238, "symmetry": "Ag", "relative_intensity": null, "raman_active": true, "kinetic_energy": "S 83%, V 17%"}, {"frequency_cm-1": 246, "symmetry": "Au", "relative_intensity": 6, "raman_active": false, "kinetic_energy": "S 55%, V 39%"}, {"frequency_cm-1": 247, "symmetry": "Ag", "relative_intensity": null, "raman_active": true, "kinetic_energy": "S 82%, V 18%"}, {"frequency_cm-1": 256, "symmetry": "Au", "relative_intensity": 5, "raman_active": false, "kinetic_energy": "S 65%, V 32%", "motion": "stretches V–S"}, {"frequency_cm-1": 268, "symmetry": "Ag", "relative_intensity": null, "raman_active": true, "kinetic_energy": "S 80%, V 20%", "motion": "stretches V–S"}, {"frequency_cm-1": 296, "symmetry": "Ag", "relative_intensity": null, "raman_active": true, "kinetic_energy": "S 89%", "motion": "stretches V–S"}, {"frequency_cm-1": 304, "symmetry": "Au", "relative_intensity": 68, "raman_active": false, "kinetic_energy": "S 52%, V 44%", "motion": "stretches V–S"}, {"frequency_cm-1": 304, "symmetry": "Ag", "relative_intensity": null, "raman_active": true, "kinetic_energy": "S 91%"}, {"frequency_cm-1": 307, "symmetry": "Ag", "relative_intensity": null, "raman_active": true, "kinetic_energy": "S 91%"}, {"frequency_cm-1": 313, "symmetry": "Au", "relative_intensity": 31, "raman_active": false, "kinetic_energy": "S 83%, V 17%", "motion": "stretches V–S"}, {"frequency_cm-1": 327, "symmetry": "Au", "relative_intensity": 19, "raman_active": false, "kinetic_energy": "S 84%, V 15%", "motion": "stretches V–S"}, {"frequency_cm-1": 336, "symmetry": "Au", "relative_intensity": 7, "raman_active": false, "kinetic_energy": "S 84%", "motion": "stretches V–S"}, {"frequency_cm-1": 352, "symmetry": "Au", "relative_intensity": 100, "raman_active": false, "kinetic_energy": "S 80%", "motion": "stretches V–S and Rh–S"}, {"frequency_cm-1": 352, "symmetry": "Ag", "relative_intensity": null, "raman_active": true, "kinetic_energy": "S 91%", "motion": "stretches V–S and Rh–S"}, {"frequency_cm-1": 353, "symmetry": "Ag", "relative_intensity": null, "raman_active": true, "kinetic_energy": "S 89%", "motion": "stretches V–S and Rh–S"}, {"frequency_cm-1": 355, "symmetry": "Au", "relative_intensity": 89, "raman_active": false, "kinetic_energy": "S 74%, V 17%", "motion": "stretches V–S and Rh–S"}, {"frequency_cm-1": 360, "symmetry": "Au", "relative_intensity": 73, "raman_active": false, "kinetic_energy": "S 70%, V 21%", "motion": "stretches V–S and Rh–S"}, {"frequency_cm-1": 381, "symmetry": "Ag", "relative_intensity": null, "raman_active": true, "kinetic_energy": "S 99%", "motion": "stretches Rh–S and V–S"}]}, "ground_state": {"method": "r²SCAN", "program": "dft", "energy_above_hull_meV_per_atom": 40, "magnetic_order": "antiferromagnetic"}, "notes_on_the_results": {"notes": ["In r²SCAN the gap is under 0.3 eV, so the crystal was relaxed again in r²SCAN+U, with a U of 1 eV on V. These results are for that crystal, and the structure that is given is the one from which it began. The new cell is 3.0% larger, and its gap on the k-mesh is 0.52 eV. HSE06 gave no electronic permittivity. The response to a field didn't converge with the k-points of our usual mesh, and no finer one was run. So PBEsol stood in for HSE06, with a U of 2.4 eV on V. In our tests PBEsol+U's value was 8 to 34% above HSE06's in seven magnets, and 81% in one with a narrow gap, so it doesn't compare well with another crystal's in HSE06.", "The second strongest line, at 355 cm⁻¹, is 89% as strong as the strongest, so a small error could make them change places.", "The Born charges, as means over directions and each element's atoms, are 0.07 for Rh, 3.01 for V and −1.52 for S. A line's dipole needn't follow from the mean Born charges, since their principal values run from −0.33 to 0.56 for Rh, from 1.77 to 3.93 for V and from −2.49 to −0.65 for S.", "The crystal has no gap in r²SCAN, and a separate run found one of 1.03 eV in HSE06.", "The remaining notes are on the crystal's structure and ground state.", "The ground state's bands, in r²SCAN, touch or overlap only slightly, and that functional can close a real gap."]}, "run_times": {"this_property": ["r²SCAN+U single point, 8 runs (20 atoms, spin-polarised): from 8 s (32 k-points) to 65 s (144 k-points) on 16 vCPUs, summing to 3.0 min.", "r²SCAN+U single point, 2 runs (20 atoms, 18 k-points, spin-polarised, light settings): 35 to 45 s each on 4 vCPUs (Intel Xeon).", "r²SCAN+U search for the lowest filling of the orbitals, 2 runs (20 atoms, 12 k-points, spin-polarised, light settings): 51 to 80 s each on 4 vCPUs (Intel Xeon).", "r²SCAN+U relaxation (20 atoms, 75 k-points, spin-polarised, 6 steps): 58 s on 16 vCPUs (Intel Xeon).", "r²SCAN+U single point with band energies, 3 runs (20 atoms, 120 k-points, spin-polarised): from 20 s (bands at 45 k-points) to 81 s (bands at 230 k-points) on 16 vCPUs, summing to 2.7 min.", "r²SCAN+U finite-difference Γ-point phonons with their ground state (20 atoms, 120 k-points, spin-polarised): 28 min on 16 vCPUs (AMD EPYC).", "r²SCAN+U single point with Berry-phase polarisation, 31 runs (20 atoms, 144 k-points, spin-polarised): 25 s to 3.5 min each on 16 vCPUs, summing to 47 min.", "HSE06 single point (20 atoms, 24 k-points, spin-polarised): 16 min on 16 vCPUs (Intel Xeon).", "HSE06 DFPT permittivity and Born charges with their ground state (20 atoms, 24 k-points, spin-polarised): 72 min on 32 vCPUs (Intel Xeon).", "PBEsol+U single point, 12 runs (20 atoms, spin-polarised): from 18 s (18 k-points, light settings) to 79 s (32 k-points) on 4 vCPUs (Intel Xeon), summing to 8.4 min.", "PBEsol+U single point (20 atoms, 120 k-points, spin-polarised): 14 s on 16 vCPUs (AMD EPYC).", "PBEsol+U search for the lowest filling of the orbitals, 2 runs (20 atoms, 12 k-points, spin-polarised, light settings): 25 s to 1.8 min each on 4 vCPUs (Intel Xeon).", "PBEsol+U single point with band energies, 3 runs (20 atoms, 120 k-points, spin-polarised): from 31 s (bands at 230 k-points) to 1.8 min (bands at 53 k-points) on 16 vCPUs, summing to 2.9 min.", "PBEsol+U DFPT permittivity and Born charges with their ground state (20 atoms, 120 k-points, 540-point k-mesh for the density and further k-points of its own for the field's response, spin-polarised): 45 min on 32 vCPUs (Intel Xeon).", "Together these used 91 vCPU-hours."]}}